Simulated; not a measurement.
{"formula": "Mo2Ir5Pt", "space_group": "Amm2", "property": "relaxed structure and formation energy", "method": {"name": "r²SCAN", "program": "dft", "known_error": "On alloys and other crystals with few anions or none in our tests, it missed measured formation enthalpies by 0.05 eV per atom and volumes by 1.5% on average. Its competing phases and elements may have used any of our builds. Put on one zero, their energies agreed within 0.13 meV per atom in nine of ten, but about one magnetic run in fifty ended in another state."}, "notes": ["A learned potential took the relaxation's first steps, and DFT finished it. No distortion of lower symmetry was looked for, except any that an order of spins or orbitals brings, so the crystal may be unstable against one.", "The values with spin–orbit coupling rest on a further run, with no atom moved. All the others leave it out.", "The hull is built from a list of measured and predicted phases of these elements, in the same method. Most of those were relaxed by a learned potential and then loosely by DFT, which in a few left the potential's cell as it was.", "In our tests the cohesive energies of 22 transition metals missed by 0.4 eV per atom on average, and a compound carries its elements' errors in proportion.", "The states at the Fermi level are averaged over about 0.1 eV.", "A label such as Mo1 counts that element's sites, in the structure's order.", "The formation energy is relative to bcc Mo, fcc Ir and fcc Pt.", "Our list of phases has no other structure of this formula, so none was compared."], "structure": {"cell": {"a": 4.404, "b": 5.529, "c": 9.535}, "sites": [["Mo", "2a", 0, 0, 0], ["Mo", "2b", 0.5, 0, 0.3289], ["Ir", "2a", 0, 0, 0.4991], ["Ir", "4d", 0, 0.2479, 0.2475], ["Ir", "4e", 0.5, 0.2469, 0.5797], ["Pt", "2b", 0.5, 0, 0.832]], "relaxed_in": "r²SCAN", "before_relaxation": {"source": "a calculated one from the Open Quantum Materials Database", "space_group": "Amm2", "cell": {"a": 4.43, "b": 5.565, "c": 9.604}, "sites": [["Mo", "2a", 0, 0, 0], ["Mo", "2b", 0.5, 0, 0.3299], ["Ir", "2a", 0, 0, 0.4996], ["Ir", "4d", 0, 0.2474, 0.2477], ["Ir", "4e", 0.5, 0.2473, 0.5803], ["Pt", "2b", 0.5, 0, 0.8322]]}}, "values": {"formation_energy_eV_per_atom": -0.307, "energy_above_hull_meV_per_atom": 46, "cohesive_energy_eV_per_atom": 6.88, "band_gap_eV": 0.0, "states_at_fermi_level_per_eV_per_atom": 0.69, "unenhanced_sommerfeld_coefficient_mJ_per_K2_per_mol_of_atoms": 1.62, "density_g_per_cm3": 19.28, "volume_Å3_per_atom": 14.51, "magnetic_order": "none", "formation_energy_with_spin_orbit_eV_per_atom": -0.301, "band_gap_with_spin_orbit_eV": 0.0, "states_at_fermi_level_with_spin_orbit_per_eV_per_atom": 0.71, "dimensions_of_bonding": 3, "is_polar": true, "nearest_neighbours_Å": {"Ir–Ir": 2.7, "Mo–Ir": 2.71, "Mo–Pt": 2.72}, "neighbours": {"Mo1": "10 Ir at 2.72 to 2.78 Å and 2 Pt at 2.72 Å [anticuboctahedron]", "Mo2": "10 Ir at 2.71 to 2.76 Å and 2 Pt at 2.76 Å [anticuboctahedron]", "Ir1": "8 Ir (4 at 2.70, 2 at 2.75 and 2 at 2.76 Å) and 4 Mo (2 at 2.74 and 2 at 2.76 Å) [anticuboctahedron]", "Ir2": "4 Mo (2 at 2.71, 1 at 2.73 and 1 at 2.78 Å), 6 Ir at 2.72 to 2.79 Å and 2 Pt at 2.73 Å [anticuboctahedron]", "Ir3": "6 Ir at 2.70 to 2.80 Å, 4 Mo (2 at 2.72, 1 at 2.75 and 1 at 2.76 Å) and 2 Pt at 2.75 and 2.77 Å [anticuboctahedron]", "Pt": "4 Mo (2 at 2.72 and 2 at 2.76 Å) and 8 Ir (4 at 2.73, 2 at 2.75 and 2 at 2.77 Å) [anticuboctahedron]"}, "shortest_distances_of_other_pairs_Å": {"Mo–Mo": 3.83}, "lowest_mixture_of_other_formulas": [{"formula": "MoIr3", "space_group": "P6_3/mmc", "share_of_atoms": 0.833, "formation_energy_eV_per_atom": -0.36, "structure_is_from": "the Materials Project"}, {"formula": "MoPt4", "space_group": "I4/m", "share_of_atoms": 0.104, "formation_energy_eV_per_atom": -0.279, "structure_is_by_analogy": true}, {"formula": "MoPt2", "space_group": "Immm", "share_of_atoms": 0.062, "formation_energy_eV_per_atom": -0.387, "structure_is_from": "the Materials Project"}], "energy_above_that_mixture_meV_per_atom": 46}, "notes_on_the_results": {"notes": ["No lower state came from starting with parallel or opposed spins."]}, "run_times": {"relaxation_and_ground_state": ["The learned potential PET-MAD, first guess at the structure, which DFT may not use (8 atoms): 8 s on 4 vCPUs (AMD EPYC).", "r²SCAN single point, 9 runs: from 21 s (8 atoms, 256 k-points, light settings) to 1.7 min (16 atoms, 128 k-points, spin-polarised, light settings) on 4 vCPUs (Intel Xeon), summing to 7.9 min.", "r²SCAN single point, 2 runs (16 atoms, 128 k-points, spin-polarised, light settings): 35 to 46 s each on 16 vCPUs (Intel Xeon).", "r²SCAN relaxation, 2 runs (8 atoms, 5 steps): 16 s (336 k-points) and 25 s (756 k-points) on 16 vCPUs.", "r²SCAN single point with band energies (8 atoms, 360 k-points, bands at 317 k-points): 23 s on 16 vCPUs (Intel Xeon).", "r²SCAN single point with density of states (8 atoms, 189 k-points, 1,512-point k-mesh for the density of states): 17 s on 16 vCPUs (Intel Xeon).", "r²SCAN+SOC single point with density of states (8 atoms, 189 k-points, 1,512-point k-mesh for the density of states): 81 s on 16 vCPUs (Intel Xeon).", "Together these used 97 vCPU-minutes."]}}